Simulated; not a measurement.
{"formula": "HgS", "space_group": "P6_3mc", "property": "electric field gradients and quadrupole couplings", "method": {"name": "r²SCAN+rVV10", "program": "dft", "known_error": "These runs use's own PAW data, which differ from the ground state's."}, "notes": ["The gradients are for atoms at rest. Vzz is the tensor's principal value of largest size. A coupling is the size of eQVzz/h, for the isotope's tabulated quadrupole moment Q (Stone, IAEA, INDC(NDS)-0833, 2021).", "Spin–orbit coupling is left out, which can move the gradients at and beside Hg. In our tests it moved some heavy elements' by next to nothing, and Bi's in Bi₂Se₃ by over half.", "We haven't compared a gradient at Hg with measurement, so the known error doesn't cover it."], "caution": "Some of these results are doubtful; see the notes after them.", "structure": {"cell": {"a": 4.17, "c": 6.805}, "sites": [["Hg", "2b", "1/3", "2/3", 0], ["S", "2b", "1/3", "2/3", 0.3762]], "relaxed_in": "r²SCAN+rVV10", "starting_structure": "a calculated one from the Open Quantum Materials Database"}, "values": {"sites": {"Hg": {"Vzz_1e21_V_per_m2": 0.89, "asymmetry": 0.0, "Vzz_axis": "along c (towards a neighbouring S)", "isotope": "201Hg", "quadrupole_coupling_size_MHz": 8.32, "highest_NQR_line_MHz": 4.16}, "S": {"Vzz_1e21_V_per_m2": -0.01}}}, "ground_state": {"method": "r²SCAN+rVV10", "program": "dft", "energy_above_hull_meV_per_atom": 44, "magnetic_order": "none"}, "notes_on_the_results": {"notes": ["At S, a coarser mesh of k-points may change the gradient by up to a quarter, or by 0.04 × 10²¹ V/m² where it is small.", "At S the asymmetry comes out as 0.00, and 33S's coupling and highest NQR line as 0.023 and 0.012 MHz. Only Vzz is given as a value, and it shows only that the gradient is near zero, since in a metal so small a one may be mostly the k-mesh's noise.", "The remaining notes are on the crystal's structure and ground state.", "The crystal lies 44 meV per atom above another structure of this formula, a measured one (COD 9012082) in space group P3_221.", "The ground state's bands, in r²SCAN+rVV10, touch or overlap only slightly, and that functional can close a real gap."]}, "run_times": {"this_property": ["r²SCAN+rVV10 single point with electric field gradients (4 atoms, 12,393 k-points): 60 s on 4 vCPUs (Intel Xeon).", "r²SCAN+rVV10 single point with electric field gradients on a coarser k-mesh as a check (4 atoms, 4,800 k-points): 34 s on 4 vCPUs (Intel Xeon).", "Together these used 6.3 vCPU-minutes."]}}